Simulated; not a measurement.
{"formula": "Sb2TeSe2", "space_group": "R-3m", "property": "band gap", "method": {"name": "HSE06, without phonons or spin–orbit coupling, but for the values that name the coupling", "program": "dft"}, "notes": ["HSE06's band edges were sought on its k-mesh, at points where the ground state's bands lie at or near their edges, and where its own levels pointed to a narrower gap. So a place that symmetry doesn't fix is usually taken from those bands, and is only rough.", "The change that spin–orbit coupling makes to the gap is from HSE06 made self-consistent with it.", "In our tests on 16 gaps under 4 eV, HSE06 with the coupling was 0.2 eV narrower than measured on average, and it can be 1 eV narrower in an ionic crystal.", "Coordinates of k are in the reciprocal axes of the conventional cell.", "The remaining notes are on the crystal's structure and ground state.", "The ground state's two gaps alone don't show whether spin–orbit coupling has inverted the bands."], "caution": "The crystal's structure or ground state is in some doubt; see the notes after the results.", "values": {"band_gap_eV": 0.73, "gap_type": "indirect", "valence_top_at": "Γ", "conduction_bottom_at": "near k = (0, 0.12, 1.22)", "least_direct_gap_eV": 0.76, "least_direct_gap_at": "Γ", "band_gap_with_spin_orbit_eV": 0.51, "gap_type_with_spin_orbit": "direct, or nearly so", "least_direct_gap_with_spin_orbit_eV": 0.51}, "structure": {"cell": {"a": 4.117, "c": 29.586}, "sites": [["Sb", "6c", 0, 0, 0.403], ["Te", "3a", 0, 0, 0], ["Se", "6c", 0, 0, 0.2131]], "relaxed_in": "r²SCAN+rVV10", "starting_structure": "a calculated one from the Materials Project"}, "ground_state": {"method": "r²SCAN+rVV10", "program": "dft", "energy_above_hull_meV_per_atom": 47, "band_gap_eV": 0.51, "band_gap_with_spin_orbit_eV": 0.35, "magnetic_order": "none"}, "notes_on_the_results": {"notes": ["The remaining notes are on the crystal's structure and ground state.", "Another structure of this formula, one from the Materials Project in space group R3m, lies 38 meV per atom below the crystal."], "on_the_method": {"known_error": "In our tests on 27 semiconductors to which it gave under 1 eV, HSE06 missed the measured gap by 0.2 eV on average."}}, "run_times": {"this_property": ["HSE06 single point with band energies (5 atoms, 121 k-points, bands at 7 k-points): 2.3 min on 16 vCPUs (AMD EPYC).", "HSE06+SOC single point with band energies (5 atoms, 121 k-points, bands at 1 k-point): 1.8 min on 16 vCPUs (AMD EPYC).", "Together these used 66 vCPU-minutes."]}}